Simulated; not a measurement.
{"formula": "Tm2Os3Ga10", "space_group": "P4/mbm", "property": "Mössbauer parameters", "of": {"nucleus": "189Os"}, "method": {"name": "r²SCAN", "program": "our DFT code", "known_error": "These runs use's own PAW data, which differ from the ground state's."}, "notes": ["The parameters are for atoms at rest. Velocities are for the γ ray of 36.2 keV. The coupling is eQVzz, for the ground level's tabulated quadrupole moment Q of +860 mb (Stone, IAEA, INDC(NDS)-0833, 2021). A site's number counts its element's sites in the structure's order.", "The isomer shift is against a source of ¹⁸⁹Ir, from the density at the nucleus by a straight line that is fitted to the measured shifts of 5 sites. So few sites, none of them in an alloy, make the known error itself unsure, and three of them are complex ions, which we calculated in salts of our own choice. We haven't compared this nucleus's calculated couplings with measured ones. Any hyperfine field from the 4f moments of Tm is left out.", "Spin–orbit coupling is left out, which can move the gradients at and beside Os. In our tests it moved some heavy elements' by next to nothing, and Bi's in Bi₂Se₃ by over half.", "The remaining notes are on the crystal's structure and ground state.", "Tm is calculated as trivalent, with its 4f electrons held in the core, so their moment and levels are left out. Its PAW file is pslibrary's, regenerated with an added f projector that was set by agreement with VASP.", "The ground state's values with spin–orbit coupling are our DFT code's without it, plus the changes that VASP finds in r²SCAN, since our DFT code can't add it with our PAW files that hold 4f electrons in the core."], "values": {"sites": {"Os1": {"isomer_shift_mm_per_s": 0.59, "quadrupole_coupling_mm_per_s": 2.19, "Vzz_1e21_V_per_m2": 3.07, "asymmetry": 0, "Vzz_axis": "along c"}, "Os2": {"isomer_shift_mm_per_s": 0.72, "quadrupole_coupling_mm_per_s": -1.25, "Vzz_1e21_V_per_m2": -1.76, "asymmetry": 0.11, "Vzz_axis": "along c"}}, "mean_isomer_shift_mm_per_s": 0.68}, "structure": {"cell": {"a": 8.804, "c": 6.329}, "sites": [["Tm", "4g", 0.1831, 0.6831, 0], ["Os", "2a", 0, 0, 0], ["Os", "4h", 0.1786, 0.6786, 0.5], ["Ga", "4f", 0, 0.5, 0.2826], ["Ga", "16l", 0.061, 0.2071, 0.2929]], "relaxed_in": "r²SCAN", "starting_structure": "a calculated one from the Materials Project"}, "ground_state": {"method": "r²SCAN", "program": "our DFT code", "energy_above_hull_meV_per_atom": 0, "magnetic_order_without_4f_moments": "none"}, "notes_on_the_results": {"notes": ["By Löwdin's projections in our DFT code, Os1's d orbitals hold 7.18 electrons, and dxy + dx²−y² − (dxz + dyz)/2 − dz² is +0.05, with z along the axis of Vzz; Os2's d orbitals hold 7.20 electrons, and dxy + dx²−y² − (dxz + dyz)/2 − dz² is −0.06, with z along the axis of Vzz. These counts move charge from anions to cations, so they compare only between sites with like neighbours, and to about 0.03 electron. A positive imbalance makes Vzz more positive, but uneven p orbitals, which aren't counted, often outweigh it."]}, "run_times": {"this_property": ["Our DFT code, r²SCAN single point with electric field gradients (30 atoms, 200 k-points): 2.1 min on 4 vCPUs (Intel Xeon).", "Our DFT code, r²SCAN single point with electric field gradients on a coarser k-mesh as a check (30 atoms, 175 k-points): 1.7 min on 4 vCPUs (Intel Xeon).", "Our DFT code, r²SCAN single point (30 atoms, 180 k-points): 44 s on 16 vCPUs (AMD EPYC).", "Together these used 27 vCPU-minutes."]}}